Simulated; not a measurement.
{"material": "Sb(0001) on CoSi₂(111) (fluorite structure)", "family": "metal films on silicides and a germanide", "design": {"metal": "Sb(0001)", "substrate": "CoSi2(111)"}, "interface": "Sb(0001) on CoSi₂(111) (fluorite structure)", "metal_structure": "α-arsenic", "model": "A clean film on a clean face, at 0 K. It is strained to a common cell with at least six of its atoms to a layer, and never to a smaller one or a multiple of that, even where the two lattices match, so it usually meets the face at many different sites. The work of adhesion is the work to part them, or twice the metal's surface energy if that is less. The contact angle follows from it by the Young–Dupré equation.", "method": "r²SCAN+rVV10 with PAW at 450 eV, in the DFT code. The learned potential PET-MAD searched for the face's reconstruction and the film's placing, and DFT relaxed the lowest that it found, with the ceramic's lower half held and the film's outer layers rigid. There is no dipole correction. Each material's crystal and surface energy, and an insulator's band edges, were calculated once beforehand, and aren't among this design's timed runs.", "check_against_measurements": {"summary": "No measurement of wetting was found for these crystals, so the values are unchecked. On insulating oxides and halides, the same method's changes were 0.73 J/m² off, against 0.84 for predicting none.", "properties": {}}, "work_of_adhesion_J_per_m2": 0.6, "work_to_part_J_per_m2": 0.92, "work_to_part_before_sides_relax_J_per_m2": 1.1, "work_to_part_by_PET_MAD_J_per_m2": 0.35, "given_back_as_sides_relax_J_per_m2": {"film": 0.08, "ceramic": 0.11}, "contact_angle_degrees": 0, "metal_surface_energy_J_per_m2": 0.3, "ceramic_surface_energy_mean_of_both_faces_J_per_m2": 1.98, "first_layer_above_highest_ceramic_atom_angstrom": 2.21, "first_layer_to_nearest_ceramic_atom": {"Sb–Si": {"least_angstrom": 2.64, "mean_angstrom": 2.72, "film_atoms": 7, "film_atoms_near_the_least": 7, "near_means_within_angstrom": 0.35}, "Sb–Co": {"least_angstrom": 2.67, "mean_angstrom": 3.14, "film_atoms": 7, "film_atoms_near_the_least": 3, "near_means_within_angstrom": 0.35}}, "in_the_top_angstrom_of_a_cell_of_the_bare_face": "1 Si and 1 Co", "area_angstrom2": 109.8, "film_principal_strains": [-0.0167, -0.0167], "angle_as_laid_between_film_shortest_in_plane_bond_and_face_shortest_repeat_degrees": 19.1, "k_mesh": [3, 3, 1], "crystals": ["CoSi₂ is indexed in Fm-3m, with a = 5.308 Å, as DFT relaxed it. It started from the Crystallography Open Database's entry 1008148, which PET-MAD relaxed first.", "Sb is indexed in R-3m, with a = 4.328 Å, c = 11.344 Å, as DFT relaxed it. It started from the Crystallography Open Database's entry 9009655, which PET-MAD relaxed first."], "structure_relaxed_by_PET_MAD": {"cell_angstrom": [[5.63, 9.751, 0.0], [-11.259, 0.0, 0.0], [0.0, 0.0, 30.016]], "elements": ["Si", "Si", "Si", "Si", "Si", "Si", "Si", "Si", "Si", "Co", "Co", "Co", "Co", "Co", "Co", "Co", "Co", "Co", "Si", "Si", "Si", "Si", "Si", "Si", "Si", "Si", "Si", "Si", "Si", "Si", "Si", "Si", "Si", "Si", "Si", "Si", "Co", "Co", "Co", "Co", "Co", "Co", "Co", "Co", "Co", "Si", "Si", "Si", "Si", "Si", "Si", "Si", "Si", "Si", "Si", "Si", "Si", "Si", "Si", "Si", "Si", "Si", "Si", "Co", "Co", "Co", "Co", "Co", "Co", "Co", "Co", "Co", "Si", "Si", "Si", "Si", "Si", "Si", "Si", "Si", "Si", "Sb", "Sb", "Sb", "Sb", "Sb", "Sb", "Sb", "Sb", "Sb", "Sb", "Sb", "Sb", "Sb", "Sb", "Sb", "Sb", "Sb", "Sb", "Sb", "Sb", "Sb", "Sb", "Sb", "Sb", "Sb", "Sb", "Sb", "Sb", "Sb", "Sb", "Sb", "Sb", "Sb", "Sb", "Sb", "Sb", "Sb", "Sb", "Sb", "Sb", "Sb", "Sb"], "positions_angstrom": [[-3.748, 2.173, 5.5], [-1.872, 5.423, 5.5], [0.005, 8.673, 5.5], [0.005, 2.173, 5.5], [1.881, 5.423, 5.5], [3.758, 8.673, 5.5], [-7.501, 2.173, 5.5], [-5.625, 5.423, 5.5], [-3.748, 8.673, 5.5], [-5.623, 1.09, 6.154], [-3.746, 4.341, 6.154], [-1.869, 7.591, 6.154], [-1.869, 1.09, 6.154], [0.007, 4.341, 6.154], [1.884, 7.591, 6.154], [-9.376, 1.09, 6.154], [-7.499, 4.341, 6.154], [-5.623, 7.591, 6.154], [-7.498, 0.007, 6.939], [-5.622, 3.257, 6.939], [-3.745, 6.508, 6.939], [-3.745, 0.007, 6.939], [-1.869, 3.257, 6.939], [0.008, 6.508, 6.939], [-11.252, 0.007, 6.939], [-9.375, 3.257, 6.939], [-7.498, 6.508, 6.939], [-5.63, 1.084, 8.44], [-3.753, 4.334, 8.44], [-1.876, 7.584, 8.44], [-1.876, 1.084, 8.44], [0.0, 4.334, 8.44], [1.877, 7.584, 8.44], [-9.383, 1.084, 8.44], [-7.506, 4.334, 8.44], [-5.63, 7.584, 8.44], [-7.506, 0.0, 9.237], [-5.63, 3.25, 9.237], [-3.753, 6.501, 9.237], [-3.753, 0.0, 9.237], [-1.877, 3.25, 9.237], [0.0, 6.501, 9.237], [0.0, 0.0, 9.237], [1.877, 3.25, 9.237], [3.753, 6.501, 9.237], [-3.751, 2.168, 10.036], [-1.875, 5.418, 9.957], [0.003, 8.669, 10.037], [0.002, 2.167, 9.961], [1.88, 5.419, 9.958], [3.754, 8.665, 9.983], [-7.503, 2.168, 10.035], [-5.623, 5.419, 9.982], [-3.753, 8.672, 9.983], [-1.855, 9.757, 11.559], [-5.622, 3.229, 11.56], [-3.738, 6.528, 11.486], [1.87, 9.755, 11.558], [-1.898, 3.243, 11.535], [0.024, 6.526, 11.537], [5.61, 9.737, 11.486], [1.902, 3.22, 11.538], [3.786, 6.479, 11.487], [-3.751, 2.166, 12.496], [-1.856, 5.422, 12.202], [0.011, 8.667, 12.487], [-0.006, 2.165, 12.208], [1.89, 5.397, 12.203], [3.75, 8.65, 12.272], [-7.499, 2.157, 12.496], [-5.603, 5.411, 12.272], [-3.752, 8.68, 12.273], [-5.622, 1.078, 13.002], [-3.715, 4.427, 12.878], [-1.896, 7.544, 12.91], [-1.825, 1.075, 12.909], [0.009, 4.332, 12.865], [1.952, 7.508, 12.881], [-9.47, 1.058, 12.881], [-7.516, 4.376, 12.909], [-5.623, 7.584, 12.844], [-3.203, 7.085, 15.329], [-2.274, 11.42, 15.092], [-6.355, 9.896, 15.321], [-10.579, 8.532, 15.09], [-1.585, 15.51, 15.327], [-5.592, 14.084, 15.508], [1.706, 12.534, 15.093], [-5.593, 7.581, 17.001], [-4.698, 11.747, 16.883], [-8.816, 10.251, 16.765], [-1.662, 9.038, 16.767], [-4.015, 16.022, 16.888], [3.199, 14.475, 16.886], [-0.661, 13.2, 16.766], [-0.763, 6.658, 19.225], [0.041, 10.837, 19.225], [-3.98, 9.444, 19.225], [-8.002, 8.051, 19.225], [0.845, 15.016, 19.225], [-3.176, 13.623, 19.225], [-7.197, 12.23, 19.225], [-3.176, 7.122, 20.735], [-2.372, 11.301, 20.735], [-6.393, 9.908, 20.735], [-10.414, 8.515, 20.735], [-1.568, 15.48, 20.735], [-5.589, 14.087, 20.735], [1.65, 12.694, 20.735], [-5.589, 7.586, 23.006], [-4.784, 11.765, 23.006], [-8.806, 10.372, 23.006], [-1.568, 8.979, 23.006], [-3.98, 15.944, 23.006], [3.258, 14.551, 23.006], [-0.763, 13.158, 23.006], [-0.763, 6.658, 24.516], [0.041, 10.837, 24.516], [-3.98, 9.444, 24.516], [-8.002, 8.051, 24.516], [0.845, 15.016, 24.516], [-3.176, 13.623, 24.516], [-7.197, 12.23, 24.516]]}, "structure_relaxed_by_DFT": {"cell_angstrom": [[5.63, 9.751, 0.0], [-11.259, 0.0, 0.0], [0.0, 0.0, 30.016]], "elements": ["Si", "Si", "Si", "Si", "Si", "Si", "Si", "Si", "Si", "Co", "Co", "Co", "Co", "Co", "Co", "Co", "Co", "Co", "Si", "Si", "Si", "Si", "Si", "Si", "Si", "Si", "Si", "Si", "Si", "Si", "Si", "Si", "Si", "Si", "Si", "Si", "Co", "Co", "Co", "Co", "Co", "Co", "Co", "Co", "Co", "Si", "Si", "Si", "Si", "Si", "Si", "Si", "Si", "Si", "Si", "Si", "Si", "Si", "Si", "Si", "Si", "Si", "Si", "Co", "Co", "Co", "Co", "Co", "Co", "Co", "Co", "Co", "Si", "Si", "Si", "Si", "Si", "Si", "Si", "Si", "Si", "Sb", "Sb", "Sb", "Sb", "Sb", "Sb", "Sb", "Sb", "Sb", "Sb", "Sb", "Sb", "Sb", "Sb", "Sb", "Sb", "Sb", "Sb", "Sb", "Sb", "Sb", "Sb", "Sb", "Sb", "Sb", "Sb", "Sb", "Sb", "Sb", "Sb", "Sb", "Sb", "Sb", "Sb", "Sb", "Sb", "Sb", "Sb", "Sb", "Sb", "Sb", "Sb"], "positions_angstrom": [[-3.748, 2.173, 5.5], [-1.872, 5.423, 5.5], [0.005, 8.673, 5.5], [0.005, 2.173, 5.5], [1.881, 5.423, 5.5], [3.758, 8.673, 5.5], [-7.501, 2.173, 5.5], [-5.625, 5.423, 5.5], [-3.748, 8.673, 5.5], [-5.623, 1.09, 6.154], [-3.746, 4.341, 6.154], [-1.869, 7.591, 6.154], [-1.869, 1.09, 6.154], [0.007, 4.341, 6.154], [1.884, 7.591, 6.154], [-9.376, 1.09, 6.154], [-7.499, 4.341, 6.154], [-5.623, 7.591, 6.154], [-7.498, 0.007, 6.939], [-5.622, 3.257, 6.939], [-3.745, 6.508, 6.939], [-3.745, 0.007, 6.939], [-1.869, 3.257, 6.939], [0.008, 6.508, 6.939], [-11.252, 0.007, 6.939], [-9.375, 3.257, 6.939], [-7.498, 6.508, 6.939], [-5.63, 1.084, 8.44], [-3.753, 4.334, 8.44], [-1.876, 7.584, 8.44], [-1.876, 1.084, 8.44], [0.0, 4.334, 8.44], [1.877, 7.584, 8.44], [-9.383, 1.084, 8.44], [-7.506, 4.334, 8.44], [-5.63, 7.584, 8.44], [-7.506, 0.0, 9.237], [-5.63, 3.25, 9.237], [-3.753, 6.501, 9.237], [-3.753, 0.0, 9.237], [-1.877, 3.25, 9.237], [0.0, 6.501, 9.237], [0.0, 0.0, 9.237], [1.877, 3.25, 9.237], [3.753, 6.501, 9.237], [-3.755, 2.167, 10.049], [-1.877, 5.418, 9.955], [0.001, 8.67, 10.048], [0.001, 2.167, 9.958], [1.877, 5.418, 9.955], [3.752, 8.667, 9.994], [-7.504, 2.166, 10.049], [-5.626, 5.417, 9.996], [-3.753, 8.671, 9.994], [-1.874, 9.759, 11.54], [-5.624, 3.246, 11.543], [-3.755, 6.532, 11.482], [1.869, 9.75, 11.539], [-1.905, 3.255, 11.524], [0.019, 6.523, 11.524], [5.605, 9.735, 11.48], [1.887, 3.222, 11.524], [3.783, 6.487, 11.482], [-3.76, 2.167, 12.479], [-1.867, 5.429, 12.213], [0.004, 8.674, 12.473], [-0.014, 2.168, 12.218], [1.884, 5.404, 12.213], [3.747, 8.656, 12.298], [-7.503, 2.162, 12.482], [-5.615, 5.42, 12.303], [-3.762, 8.679, 12.299], [-5.628, 1.082, 12.973], [-3.727, 4.438, 12.89], [-1.894, 7.55, 12.886], [-1.838, 1.085, 12.886], [0.0, 4.334, 12.844], [1.952, 7.511, 12.882], [-9.482, 1.054, 12.889], [-7.529, 4.367, 12.889], [-5.63, 7.588, 12.878], [-3.264, 7.069, 15.212], [-2.324, 11.407, 15.065], [-6.314, 9.854, 15.183], [-10.55, 8.513, 15.067], [-1.57, 15.573, 15.195], [-5.594, 14.09, 15.481], [1.701, 12.585, 15.065], [-5.596, 7.589, 17.002], [-4.76, 11.73, 16.846], [-8.777, 10.258, 16.655], [-1.687, 9.004, 16.664], [-3.973, 15.991, 16.858], [3.21, 14.533, 16.857], [-0.693, 13.236, 16.656], [-0.765, 6.656, 19.154], [0.04, 10.835, 19.154], [-3.982, 9.442, 19.154], [-8.003, 8.049, 19.154], [0.844, 15.014, 19.154], [-3.178, 13.621, 19.154], [-7.199, 12.228, 19.154], [-3.178, 7.12, 20.665], [-2.373, 11.299, 20.665], [-6.394, 9.906, 20.665], [-10.416, 8.513, 20.665], [-1.569, 15.478, 20.665], [-5.59, 14.085, 20.665], [1.648, 12.692, 20.665], [-5.59, 7.584, 22.936], [-4.786, 11.764, 22.936], [-8.807, 10.37, 22.936], [-1.569, 8.978, 22.936], [-3.982, 15.942, 22.936], [3.256, 14.55, 22.936], [-0.765, 13.156, 22.936], [-0.765, 6.656, 24.446], [0.04, 10.835, 24.446], [-3.982, 9.442, 24.446], [-8.003, 8.049, 24.446], [0.844, 15.014, 24.446], [-3.178, 13.621, 24.446], [-7.199, 12.228, 24.446]]}, "work_of_adhesion_is_capped": "The calculated work to part is larger than the metal's own work of cohesion, so the work of adhesion is the latter. The work to part is the interface's, and a margin of under about 0.1 J/m² doesn't settle which would break first.", "run_times": ["search of a film's placings with PET-MAD (123 atoms): 68 s on 16 vCPUs (Intel Xeon).", "r²SCAN+rVV10 relaxation of a slab, 5 runs (42 to 123 atoms): 31 to 279 s each on 16 vCPUs (AMD EPYC)."]}